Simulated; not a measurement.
{"formula": "FeCoNi3", "space_group": "Cmcm", "property": "magnetic moments under pressure", "method": {"name": "r²SCAN, from cells of slightly less and more volume with the shape and atoms relaxed, at 0 K", "program": "dft", "known_error": "In our tests of r²SCAN on three strongly magnetic metals, the net moment's fall with pressure was within 12% of the measured one in two of them, but three times too small in YFe₂, and in 29 crystals whose d ln m/d ln V was 1 or more, another meta-GGA found no magnetic order in half, and typically differed by a factor of two in the rest."}, "notes": ["The remaining notes are on the crystal's structure and ground state.", "r²SCAN puts the magnetic metals Cr, Fe and Co too low in energy beside many of their compounds, so one that has been made can seem unstable, most of all where that element is among its competing phases.", "r²SCAN can give a metal moments that are too large, or that the real one lacks, and can choose the wrong order."], "structure": {"cell": {"a": 3.563, "b": 17.365, "c": 3.497}, "sites": [["Fe", "4c", 0, 0.1496, 0.25], ["Co", "4c", 0, 0.9508, 0.25], ["Ni", "4c", 0, 0.3508, 0.25], ["Ni", "4c", 0, 0.5494, 0.25], ["Ni", "4c", 0, 0.7496, 0.25]], "relaxed_in": "r²SCAN", "starting_structure": "a calculated one from the Alexandria database"}, "values": {"log_moment_slope_with_log_volume": 0.41, "hydrostatic_bulk_modulus_GPa": 214}, "ground_state": {"method": "r²SCAN", "program": "dft", "energy_above_hull_meV_per_atom": 25, "magnetic_order": "ferromagnetic"}, "notes_on_the_results": {"notes": ["With 2% less and more volume (steps of 0.02 in ln V), and the shape and atoms relaxed, in the same magnetic order, the pressure changes by +4.49 and −4.09 GPa, which is a bulk modulus of 214 GPa. Each 1% of volume changes a by 0.33%, b by 0.33% and c by 0.34%.", "The integral of the spin density's size, which is 1.63 μB per atom, changes by −0.84% when squeezed and by +0.80% when stretched, so d ln m/d ln V is 0.41. The net moment changes by −0.038 and +0.035 μB per formula unit."]}, "run_times": {"this_property": ["r²SCAN relaxation in a fixed cell, 6 runs (10 atoms, 800 k-points, spin-polarised): from 47 s (3 steps) to 1.8 min (4 steps) on 16 vCPUs (Intel Xeon), summing to 6.7 min."]}}